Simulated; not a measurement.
{"formula": "Li8PbO6", "space_group": "R-3", "property": "point defect", "of": {"defect": "Pb on Li's site", "site": ["Li", "6c", 0, 0, 0.3491]}, "method": {"name": "HSE06 supercell at one k-point, with the atoms held where r²SCAN left them after a search in PBEsol, and corrected for its size", "program": "VASP 6.6.1, with our DFT code for the band gap and the permittivities, and pydefect 0.10.1 for the correction"}, "notes": ["Only the nearest neighbours are listed, so longer bonds may be left out.", "In such a compound of Pb, HSE06's gap may be too wide as well as too narrow, and the levels' depths err with it.", "The remaining notes are on the crystal's structure and ground state.", "The gap in r²SCAN is typically 20 to 30% too narrow, by our tests."], "caution": "Some of these results are doubtful; see the notes after them.", "structure": {"cell": {"a": 5.521, "c": 15.626}, "sites": [["Li", "6c", 0, 0, 0.3491], ["Li", "18f", 0.0199, 0.3712, 0.8787], ["Pb", "3a", 0, 0, 0], ["O", "18f", 0.0083, 0.3559, 0.7507]], "relaxed_in": "r²SCAN", "starting_structure": "a measured one from the Crystallography Open Database"}, "values": {"host_band_gap_eV": 4.08, "stable_charges": null, "transition_levels": [{"charges": "+3/+1", "above_valence_band_eV": 2.01, "below_conduction_band_eV": 2.07}, {"charges": "+1/-1", "above_valence_band_eV": null, "below_conduction_band_eV": null}, {"charges": "-1/-3", "above_valence_band_eV": null, "below_conduction_band_eV": null}]}, "ground_state": {"method": "r²SCAN", "program": "our DFT code", "energy_above_hull_meV_per_atom": 0, "magnetic_order": "none"}, "notes_on_the_results": {"notes": ["Charges from +3 to −3 were calculated, in a supercell of 90 atoms whose images lie 9.9 Å apart. There, at one mean-value k-point, away from Γ, VASP relaxed 30 defect structures with PBEsol, and then, with r²SCAN, the best at each charge that the defect held. A relaxation stops, often at its first step in the second functional, once it is predicted to gain under 4 meV more in the first or 8 meV in the second, and that gain is counted. One that runs out of steps may have up to 50 meV left. The size correction (after Kumagai and Oba) uses a static permittivity of 11.9 to 12.2 by axis. Of two sites it is on the one that is lowest at a charge of +3, by 1.66 eV in PBEsol. Its other charges were started only there, and on another site its levels may differ.", "VASP then ran HSE06 on seven of the defect's structures and on the perfect cell, with the atoms held. Those are the states that were stable in r²SCAN or might become so, and the hybrid hasn't tested any other charge. The valence-band top is the perfect cell's highest level, moved by r²SCAN's step from its k-point to the true top, and the gap of 4.1 eV is HSE06's by our DFT code. These values leave out spin–orbit coupling, which widens the ground state's gap by 0.02 eV.", "The study in r²SCAN has these doubts. At a charge of −1, but for the move of the conduction-band bottom to HSE06's, electrons are bound hardly more deeply than in the perfect crystal, if at all, and may lie on the host. So that charge isn't counted. At a charge of −3, but for the move of the conduction-band bottom to HSE06's, electrons are bound hardly more deeply than in the perfect crystal, if at all, and may lie on the host. So that charge isn't counted. Whether a charge more negative than +1 is stable isn't known, since that turns on an energy that this method can't give. The hybrid ran only on its structures, so a level beside a charge of −1 and −3 isn't settled here either.", "As the Fermi level rises through the gap, the defect's charge seems to go from +3 to +1, then −1, then −3. (+3/+1) lies 2.01 eV above the valence-band top and 2.07 eV below the conduction-band bottom. It takes more than one electron at once, but there the charge +2 lies 0.06 eV higher, so near that a negative U isn't shown. (+1/−1) isn't settled, and came out 3.45 eV above the valence-band top and 0.63 eV below the conduction-band bottom. It takes more than one electron at once, but there the charge 0 lies 0.08 eV higher, so near that a negative U isn't shown. (−1/−3) isn't settled, and came out 3.87 eV above the valence-band top and 0.21 eV below the conduction-band bottom. It takes more than one electron at once, but there the charge −2 lies 0.08 eV higher, so near that a negative U isn't shown.", "Counting from the valence-band top, the study from r²SCAN's energies, in the same gap, has (+3/+2) at 2.01 eV; (+2/+1) at 2.03 eV; (+1/−1) at 3.51 eV; (−1/−3) at 3.93 eV. Not all of that study's levels are settled.", "At a charge of +3, it has 6 O at 2.18 to 2.21 Å, where Li had 6 O at 2.12 to 2.49 Å and 3 Li at 2.48 Å (of which 3 Li are now 2.79 Å away). At a charge of +1, it has 6 O at 2.38 to 2.52 Å and 6 Li at 2.72 to 2.75 Å, where Li had 6 O at 2.12 to 2.49 Å and 6 Li at 2.48 to 2.72 Å. At a charge of −1, it has 6 O at 2.28 to 2.70 Å and 4 Li at 2.68 to 2.78 Å, where Li had 6 O at 2.12 to 2.49 Å and 5 Li at 2.48 to 2.72 Å (of which 1 Li is now 2.79 Å away). At a charge of −3, it has 6 O at 2.26 to 2.74 Å and 2 Li at 2.73 Å, where Li had 6 O at 2.12 to 2.49 Å and 4 Li at 2.48 to 2.72 Å (of which 2 Li are now 2.78 to 2.82 Å away).", "That near the conduction-band bottom, and at so high a charge, (−1/−3) may not lie in the gap at all, given the error of the correction for the cell's size."], "on_the_method": {"known_error": "This sort of defect wasn't checked systematically, but donors' levels deeper than 0.1 eV were 0.3 eV from measured ones on average, and anion vacancies' 0.5 eV."}}, "run_times": {"this_property": ["Our DFT code, r²SCAN single point (15 atoms, 4×4×4 k-mesh): 6 s on 4 vCPUs (AMD EPYC).", "Our DFT code, HSE06 single point with band energies (15 atoms, 50 k-points, bands at 2 k-points): 29 s on 16 vCPUs (AMD EPYC).", "Our DFT code, r²SCAN single point with band energies (15 atoms, 196 k-points, bands at 4 k-points): 7 s on 4 vCPUs (AMD EPYC).", "Our DFT code, r²SCAN DFPT Γ-point phonons, permittivity and Born charges with their ground state (15 atoms, 4×4×4 k-mesh, further k-points of its own for the field's response): 15 s on 16 vCPUs (AMD EPYC).", "pydefect, finite-size charge corrections, 41 runs: 2 to 3 s each on 4 vCPUs, summing to 89 s.", "Its runs, timed or not, include those on the perfect crystal, and the semilocal search for the defect's structures."]}}